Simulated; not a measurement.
{"formula": "TlCu2TaS4", "space_group": "Ama2", "property": "Seebeck coefficient against doping and temperature", "of": {"carriers": "electrons"}, "method": {"name": "Boltzmann equation at a constant relaxation time, on HSE06's bands with spin–orbit coupling, as our own script fitted them to its levels and r²SCAN's", "program": "The DFT code and BoltzTraP2 26.3.1", "known_error": "In our only tests with gaps over 1 eV in r²SCAN, on three oxides and TiCoSb, whose gaps reach 2.2 eV, it fell short of all 14 measured coefficients, typically by a third. Our checks add no k-points between the lines that a note describes, so a value can occasionally be off by several times what they show, above all where many bands cross near an edge, as in a supercell."}, "notes": ["Each mass is that of one parabolic band with as many electrons and the same conductivity or Seebeck coefficient.", "The values without an axis are for grains of all orientations side by side.", "While one sign of carrier conducts, the coefficient depends on how the relaxation time changes with energy, and not on its length. The second set of values has scattering in proportion to the density of states, which in doped crystals missed measurements by more, nearly always falling short, and sometimes had the wrong sign.", "The highest power factor is sought among the dopings of 10¹⁷ to 10²¹ per cm³ that give the coefficient the carriers' own sign, and leave the Fermi level within 0.5 eV of the gap.", "Doping only moves the Fermi level in the static crystal's bands, which is crude at 10²¹ per cm³. Phonon drag and polarons are left out, and whether the crystal can be so doped or so heated isn't calculated.", "The remaining notes are on the crystal's structure and ground state.", "r²SCAN puts Cu's and Ag's filled d levels too high, so such a compound's gap is typically 0.6 to 1.1 eV too narrow, and can close.", "With spin–orbit coupling a gap in r²SCAN is usually too narrow, so it needn't be nearer the real one than the gap without."], "values": {"net_doping_per_cm3": [1e+18, 1e+19, 1e+20, 1e+21], "seebeck_coefficient_microvolt_per_K": {"300 K": [-577, -380, -193, -72], "600 K": [-680, -482, -289, -122], "900 K": [-732, -534, -337, -151]}, "seebeck_coefficient_with_scattering_by_density_of_states_microvolt_per_K": {"300 K": [-524, -326, -139, -23], "600 K": [-612, -414, -221, -63], "900 K": [-670, -472, -276, -102]}, "seebeck_coefficient_by_axis_microvolt_per_K": {"a": {"300 K": [-593, -396, -209, -79], "600 K": [-695, -497, -302, -129], "900 K": [-740, -542, -344, -153]}, "b": {"300 K": [-574, -377, -192, -80], "600 K": [-684, -486, -293, -127], "900 K": [-735, -537, -340, -153]}, "c": {"300 K": [-573, -376, -188, -61], "600 K": [-670, -472, -278, -111], "900 K": [-725, -527, -331, -148]}}, "conductivity_over_relaxation_time_1e18_per_ohm_m_s": {"300 K": [0.017, 0.17, 1.6, 12], "600 K": [0.014, 0.14, 1.3, 11], "900 K": [0.011, 0.11, 1.1, 9.7]}, "conductivity_over_relaxation_time_by_axis_1e18_per_ohm_m_s": {"a": {"300 K": [0.0081, 0.081, 0.81, 7.4], "600 K": [0.0075, 0.075, 0.75, 6.8], "900 K": [0.0066, 0.066, 0.65, 5.9]}, "b": {"300 K": [0.021, 0.21, 2.0, 16], "600 K": [0.017, 0.17, 1.7, 14], "900 K": [0.014, 0.14, 1.4, 13]}, "c": {"300 K": [0.021, 0.21, 2.0, 14], "600 K": [0.016, 0.16, 1.6, 12], "900 K": [0.013, 0.13, 1.3, 11]}}, "fermi_level_above_the_conduction_band_bottom_eV": {"300 K": [-0.11, -0.05, 0.02, 0.15], "600 K": [-0.28, -0.16, -0.04, 0.13], "900 K": [-0.48, -0.3, -0.12, 0.09]}, "conductivity_mass_in_electron_masses": {"300 K": [1.7, 1.7, 1.8, 2.3], "600 K": [2.1, 2.1, 2.1, 2.5], "900 K": [2.5, 2.5, 2.5, 2.9]}, "seebeck_mass_in_electron_masses": {"300 K": [1.9, 1.9, 1.9, 2.5], "600 K": [2.1, 2.1, 2.2, 2.3], "900 K": [2.1, 2.1, 2.1, 2.1]}, "highest_power_factor_over_relaxation_time_1e10_W_per_m_K2_s": {"300 K": null, "600 K": 17, "900 K": 23}, "doping_at_that_power_factor_per_cm3": {"300 K": null, "600 K": 7e+20, "900 K": 7e+20}, "seebeck_coefficient_at_that_power_factor_microvolt_per_K": {"300 K": null, "600 K": -149, "900 K": -175}, "gap_of_these_bands_eV": 2.46}, "structure": {"cell": {"a": 7.418, "b": 18.394, "c": 5.521}, "sites": [["Tl", "4b", 0.25, 0.1815, 0], ["Cu", "4a", 0, 0, 0.2265], ["Cu", "4b", 0.25, 0.394, 0.2084], ["Ta", "4b", 0.25, 0.3885, 0.7079], ["S", "4b", 0.25, 0.2909, 0.4539], ["S", "4b", 0.25, 0.493, 0.4715], ["S", "8c", 0, 0.106, 0.4525]], "relaxed_in": "r²SCAN", "starting_structure": "a measured one from the Crystallography Open Database"}, "ground_state": {"method": "r²SCAN", "program": "dft", "energy_above_hull_meV_per_atom": 0, "magnetic_order": "none"}, "notes_on_the_results": {"notes": ["The bands are r²SCAN's, corrected by a fit to HSE06's own levels at 36 k-points. Near the edges the fit misses a point that is left out of it by about 5 meV, on average.", "The bands have a gap of 2.46 eV, against a gap of 1.72 eV in r²SCAN with spin–orbit coupling.", "Within 0.3 eV of their bottom, the conduction bands have minima at a point near k = (0, 0.78, 0) (one valley, in one spin–orbit branch), at a point near k = (0.5, 0.92, 0.06) (one valley, in one spin–orbit branch, 0.16 eV higher), at the zone-boundary point k = (0, 0.5, 0.5) (2 valleys, in one spin–orbit branch, 0.18 eV higher) and at a point near k = (0.44, 0, 0) (2 valleys, in one spin–orbit branch, 0.22 eV higher). Here k is in the reciprocal axes of the conventional cell. Valleys with a barrier of under 15 meV between them count as one. Where the coupling parts the spins, a valley that is named for a point may lie beside it. Where two bands cross, the interpolation can make the crossing look like a valley.", "The sums count the calculated bands' states within 1.2 eV of the band edges, with BoltzTraP2's limit on the Fermi function's argument (fd._FD_XMAX) set to 60. For the second set, our script finds the mean squared velocity at each energy in bins of 0.005 meV, on up to eight randomly shifted k-meshes.", "BoltzTraP2 interpolated the bands from 284 k-points that symmetry leaves distinct, and misses further points near the edges by about 2 meV. The crystal's lattice planes lie up to 9.2 Å apart, so each k-point near a band edge was put on a line of 12 across the zone, at right angles to those planes. As a check, the sums were repeated with lines of half as many, and with a Fourier series that is smoother from one line to the next, each time with other random shifts. That changes the given tables of Seebeck coefficients and conductivities by 5% or less, with a coefficient's size taken as at least 86 μV/K and at most 500. Any that it changes by over 5%, or doesn't give, is null, as is an axis's coefficient wherever its conductivity is. So is any mass or power factor that rests on one, or itself changes by over 10%, or whose best doping isn't settled."]}, "run_times": {"this_property": ["r²SCAN+SOC single point with band energies, 7 runs (16 atoms, 24 k-points): from 9 s (bands at 5 k-points) to 87 s (bands at 59 k-points) on 16 vCPUs, summing to 3.1 min.", "Gaussian-process model of a hybrid's correction to the bands, 3 runs: 1 to 4 s each on 4 vCPUs (Intel Xeon), summing to 8 s.", "HSE06+SOC single point with band energies, 4 runs (16 atoms, 15 k-points, light settings): from 1.7 min to 3.9 min (both of those: bands at 9 k-points) on 32 vCPUs, summing to 10 min.", "r²SCAN+SOC single point with band energies, 3 runs (16 atoms, 24 k-points): from 3.0 min (bands at 56 k-points) to 4.0 min (bands at 57 k-points) on 16 vCPUs (Intel Xeon), summing to 10 min.", "BoltzTraP2, band interpolation and Boltzmann transport, 3 runs (16 atoms, 28 bands): from 28 s (172 irreducible k-points) to 31 s (284 irreducible k-points) on 4 vCPUs (Intel Xeon), summing to 90 s.", "BoltzTraP2, band interpolation and search for valleys (16 atoms, 28 bands, 121 irreducible k-points): 4 s on 4 vCPUs (Intel Xeon).", "Together these used 9.0 vCPU-hours."]}}